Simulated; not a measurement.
{"formula": "Ca3Ag9Al2", "space_group": "Immm", "property": "relaxed structure and formation energy", "method": {"name": "r²SCAN", "program": "dft", "known_error": "On alloys and other crystals with few anions or none in our tests, it missed measured formation enthalpies by 0.05 eV per atom and volumes by 1.5% on average. Its competing phases and elements may have used any of our builds. Put on one zero, their energies agreed within 0.13 meV per atom in nine of ten, but about one magnetic run in fifty ended in another state."}, "notes": ["A learned potential took the relaxation's first steps, and DFT finished it. No distortion of lower symmetry was looked for, except any that an order of spins or orbitals brings, so the crystal may be unstable against one.", "The hull is built from a list of measured and predicted phases of these elements, in the same method. Most of those were relaxed by a learned potential and then loosely by DFT, which in a few left the potential's cell as it was.", "In our tests the cohesive energies of 22 transition metals missed by 0.4 eV per atom on average, and a compound carries its elements' errors in proportion.", "The states at the Fermi level are averaged over about 0.1 eV.", "A label such as Ca1 counts that element's sites, in the structure's order.", "The formation energy is relative to fcc Ca, fcc Ag and fcc Al.", "Our list of phases has no other structure of this formula, so none was compared."], "values": {"formation_energy_eV_per_atom": -0.193, "energy_above_hull_meV_per_atom": 59, "cohesive_energy_eV_per_atom": 3.0, "band_gap_eV": 0.0, "states_at_fermi_level_per_eV_per_atom": 0.37, "unenhanced_sommerfeld_coefficient_mJ_per_K2_per_mol_of_atoms": 0.86, "density_g_per_cm3": 6.47, "volume_Å3_per_atom": 21.01, "magnetic_order": "none", "dimensions_of_bonding": 3, "is_polar": false, "nearest_neighbours_Å": {"Ag–Al": 2.69, "Ag–Ag": 2.71, "Ca–Ag": 3.17}, "neighbours": {"Ca1": "12 Ag (4 at 3.20 and 8 at 3.46 Å), 4 Al at 3.67 Å and 2 Ca at 3.96 Å", "Ca2": "14 Ag at 3.17 to 3.67 Å, 2 Al at 3.30 Å and 1 Ca at 3.96 Å", "Ag1": "4 Ag at 2.71 Å, 4 Al at 3.08 Å and 4 Ca at 3.41 Å", "Ag2": "5 Ag at 2.71 to 3.15 Å, 2 Al at 2.76 Å and 4 Ca (1 at 3.20, 2 at 3.31 and 1 at 3.67 Å)", "Ag3": "1 Al at 2.69 Å, 4 Ag (2 at 2.74, 1 at 2.76 and 1 at 2.84 Å) and 5 Ca (2 at 3.17, 2 at 3.46 and 1 at 3.62 Å)", "Al": "8 Ag (2 at 2.69, 4 at 2.76 and 2 at 3.08 Å) and 4 Ca (2 at 3.30 and 2 at 3.67 Å)"}, "lowest_mixture_of_other_formulas": [{"formula": "Ca2Ag6Al3", "space_group": "R-3c", "share_of_atoms": 0.524, "formation_energy_eV_per_atom": -0.268, "structure_is_by_analogy": true}, {"formula": "Ca2Ag7", "space_group": "Cmcm", "share_of_atoms": 0.357, "formation_energy_eV_per_atom": -0.218, "structure_is_from": "the Materials Project"}, {"formula": "CaAg2", "space_group": "Imma", "share_of_atoms": 0.119, "formation_energy_eV_per_atom": -0.28, "structure_is_from": "the Materials Project"}], "energy_above_that_mixture_meV_per_atom": 59}, "structure": {"cell": {"a": 4.526, "b": 9.977, "c": 13.025}, "sites": [["Ca", "2a", 0, 0, 0], ["Ca", "4i", 0, 0, 0.3044], ["Ag", "2d", 0.5, 0, 0.5], ["Ag", "8l", 0, 0.2789, 0.1208], ["Ag", "8l", 0, 0.3616, 0.3297], ["Al", "4h", 0, 0.21, 0.5]], "relaxed_in": "r²SCAN", "before_relaxation": {"source": "a calculated one from the Alexandria database", "space_group": "Immm", "cell": {"a": 4.508, "b": 10.302, "c": 13.026}, "sites": [["Ca", "2a", 0, 0, 0], ["Ca", "4i", 0, 0, 0.3047], ["Ag", "2d", 0.5, 0, 0.5], ["Ag", "8l", 0, 0.282, 0.1228], ["Ag", "8l", 0, 0.366, 0.3343], ["Al", "4h", 0, 0.2074, 0.5]]}}, "notes_on_the_results": {"notes": ["No lower state came from starting with parallel spins."]}, "run_times": {"relaxation_and_ground_state": ["The learned potential PET-MAD, first guess at the structure, which DFT may not use (14 atoms): 14 s on 4 vCPUs (Intel Xeon).", "r²SCAN single point, 2 runs (14 atoms): 16 s (45 k-points, spin-polarised) and 22 s (135 k-points, light settings) on 4 vCPUs (Intel Xeon).", "r²SCAN single point, 3 runs (14 atoms): from 12 s to 16 s (both of those: 135 k-points, spin-polarised, light settings) on 16 vCPUs (Intel Xeon), summing to 43 s.", "r²SCAN relaxation, 2 runs (14 atoms): 25 s (135 k-points, 7 steps) and 63 s (288 k-points, 6 steps) on 16 vCPUs (Intel Xeon).", "r²SCAN single point with band energies (14 atoms, 160 k-points, bands at 148 k-points): 25 s on 16 vCPUs (Intel Xeon).", "Together these used 45 vCPU-minutes."]}}